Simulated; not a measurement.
{"what": "Modifying a surface, as before an etch: added N, on bare Mo(100)", "coverage": "8 N atoms in the cell, which is 10.1 per nm², or 1 for each (1×1) cell of the unreconstructed face", "series": "The coverage changes, through 1, 2, 4, 6, 8 and 12 in the cell.", "method": "Plane-wave PAW DFT in our DFT code, with a smooth cutoff centred on 570 eV, a shifted 4×4 mesh, a dipole correction, and Gaussian smearing of 0.2 eV, extrapolated to zero. Slabs and gases were relaxed in r²SCAN+rVV10. RPBE and rev-vdW-DF2 are single points on the r²SCAN+rVV10 structures and lattice, and of those only rev-vdW-DF2 has dispersion. The cell keeps the untreated lattice, so a modified layer can be strained. Energies have no zero-point, thermal or spin–orbit terms, and none is a barrier. Each slab's energy had a search for lower electronic states, spin-polarised ones included. Each gas is the lowest of a few shapes, in each functional's own lowest spin, which needn't be the measured ground state.", "starting_surface": "Mo₅₆, over 79.1 Å². The slab was cut from the bulk crystal, with 7 atomic layers. The lowest 2 are held at the bulk's places. It lacks any reconstruction that needs a larger cell or another number of atoms, which the real clean face can have.", "search": "Basin hopping with short anneals, on the learned potentials PET-MAD-XS and PET-MAD-S (1.6), which have no spin, tried 14,137 structures, with the added atoms on the surface, in its bonds and beneath it. The surface's own atoms could move, but none was added or lost. A structure didn't count if a molecule had come off, if two like added atoms had bonded, if one lay among the held atoms, or if it stood over 6 Å above the starting top. DFT calculated 16 of them and relaxed 2, with PET-MAD-S choosing the optimiser's steps. The lowest in this cell needn't be the real surface's form, nor one that it can reach.", "known_errors": "This kind's check against measurements passed for structures, and missed for energies and levels. In r²SCAN+rVV10, 25 bond lengths of adatoms on metals, Si and Ge were off by a mean 1.3% (0.03 Å), and the commonest site was right in all 30 layers, though for I on Ni(100) the lowest structure was a rebuilt one, and not the measured overlayer. It overbound H, O, Cl and I on metals by a mean 12% of the bond to the free atom (0.41 eV in 14 cases, against a mark of 8%), and by 28% in the four with a halogen. On those 14, rev-vdW-DF2 erred by 12% and RPBE by 5%. They take the lowest calculated coverage, which can be below the measured one. In r²SCAN+rVV10, eight changes of a work function, ionisation energy or electron affinity were off by a mean 38% (0.51 eV, against a mark of 25%), and 11 of 12 measured signs were right. The largest error was 87% (2.6 eV), for O on diamond, where the search found a rebuilt layer that the real surface needn't have. Against nine measured enthalpies of reactions among main-group gases, the bare electronic energies were off by a mean 2% (0.16 eV) in r²SCAN+rVV10, 8% in RPBE, 5% in rev-vdW-DF2 and 2% in HSE06. Against four of tungsten's fluorides, which also lack spin–orbit coupling, r²SCAN+rVV10 overbound by a mean 7% (0.9 eV). Removal energies haven't been checked against measurements, and aren't etch rates. They can jump by several eV between coverages, with how well the hole heals. Of about 1,600 whose remaining atoms another calculation also reached, a fifth were over 10% lower with the rest in its lowest known form. RPBE's removal energies can be far below the others'. In one test each on Si, TiN and HfO₂, relaxing the slabs in RPBE at its own volume raised them by 1, 5 and 19% (up to 0.65 eV), which closed under a fifth of that difference. A second search, twice as hard and from another seed, ended over 0.05 eV a cell above or below the first in 3 of 78 plain overlayers, and in 33 of 76 rebuilt layers. Those 33 differed by a median 3% of the mean reaction energy (0.04 eV), and four by over 10%. On the same structures and one k-point, VASP differed from our DFT code by a mean 0.7% in both 173 reaction energies (0.01 eV) and 100 removal energies (0.03 eV). ", "doubts": ["Some of these results are doubtful; see the notes after them."], "lowest_structure_in_r²SCAN+rVV10": "The added atoms lie on the surface, and break none of its back bonds. These changes count from a shifted, turned or mirrored copy of the starting surface, which is nearer to this structure.", "reaction_energies_eV (negative is downhill)": [{"reaction": "1/2 N₂(g) → N(surface)", "mean_from_the_starting_surface": {"r²SCAN+rVV10": -2.14, "RPBE": -1.53, "rev-vdW-DF2": -2.04}, "methods_on_its_sign": "they agree", "mean_from_6_to_8_in_the_cell": {"r²SCAN+rVV10": -1.89, "RPBE": -1.26, "rev-vdW-DF2": -1.87}}, {"reaction": "N(g) → N(surface)", "mean_from_the_starting_surface": {"r²SCAN+rVV10": -6.93, "RPBE": -6.59, "rev-vdW-DF2": -7.2}, "methods_on_its_sign": "they agree"}, {"reaction": "NH₃(g) → N(surface) + 3/2 H₂(g)", "mean_from_the_starting_surface": {"r²SCAN+rVV10": -1.14, "RPBE": -0.73, "rev-vdW-DF2": -1.2}, "methods_on_its_sign": "they agree"}], "taking_off_an_atom": {"about": "The energy to take one atom of the surface into the gas, alone or with ligands from within 5 Å. PET-MAD-S ranked up to 12 unlike atoms that have enough within that reach, mostly with only their own and the nearest others, and DFT relaxed what the easiest of those left behind. That had no further search, so each value is an upper bound on its reaction's energy in this cell. A lone atom was taken from a modified site. Bonds and moves are net changes, since a like atom can drop into the hole. Only these products were tried.", "from_this_surface": [{"leaves_as": "Mo(g)", "its_unpaired_electrons_in_r²SCAN+rVV10": 6, "energy_eV": {"r²SCAN+rVV10": 6.8, "RPBE": 6.19, "rev-vdW-DF2": 7.71}, "methods_on_the_sign": "they agree", "bonds_cut": {"Mo–Mo": 5, "Mo–N": 4}, "net_bonds_gained_by_the_rest": {"Mo–N": -1, "Mo–Mo": -1}, "atoms_tried": 3, "largest_move_of_the_rest_Å": 0.47, "doubts": ["Some of these results are doubtful; see the notes after them."], "notes_on_the_results": {"doubts": ["It's magnetic in r²SCAN+rVV10 (13.4 μB over all atoms) but hardly or not at all in RPBE, so that may be r²SCAN's known excess of magnetism."]}}], "from_the_starting_surface": [{"leaves_as": "Mo(g)", "its_unpaired_electrons_in_r²SCAN+rVV10": 6, "energy_eV": {"r²SCAN+rVV10": 6.42, "RPBE": 5.95, "rev-vdW-DF2": 7.12}, "methods_on_the_sign": "they agree", "bonds_cut": {"Mo–Mo": 6}, "atoms_tried": 3, "largest_move_of_the_rest_Å": 0.22, "doubts": ["Some of these results are doubtful; see the notes after them."], "notes_on_the_results": {"doubts": ["It's magnetic in r²SCAN+rVV10 (11.4 μB over all atoms) but hardly or not at all in RPBE, so that may be r²SCAN's known excess of magnetism."]}}]}, "the_modified_layer": {"about": "All in r²SCAN+rVV10, as means over each group. For the surface's own atoms, two numbers are the values before and after the modification. Bonds are judged by distance. A back bond joins two of the starting surface's atoms, other than H and terminal groups, and counts as broken once it's 25% longer or another atom has gone into it. ICOHP (more negative for a stronger covalent bond, and not a bond energy) and the bond order ICOBI come from our DFT code's own, still provisional projection, and compare only between bonds of the same elements. Bader's charges are left out where their basins are in doubt. Löwdin's depend on the projection, and show only trends.", "added_atoms": [{"atoms": "8 N, bonded to 5 Mo", "height_over_those_Å": 0.6, "Bader_charge_e": -1.46, "Löwdin_charge_e": -0.8, "N–Mo": {"length_Å": 2.203, "range_Å": [2.03, 2.36], "ICOHP_eV": -3.31, "ICOBI": 0.5}}], "lowest_and_highest_added_atom_over_the_starting_top_Å": [0.53, 0.53], "mean_distance_to_the_nearest_like_added_atom_Å": {"N": 2.96}, "the_surface's_atoms": [{"atoms": "8 Mo, bonded to 1 N of the added atoms", "rise_Å": -0.05, "Bader_charge_e": [0.05, 0.34], "change_of_Löwdin_charge_e": 0.14, "size_of_the_Hirshfeld_moment_μB": [0.02, 0.06], "back_bonds_an_atom": {"before": 8.0, "kept": 8.0}, "kept_back_bonds": {"to": "Mo", "length_Å": [2.695, 2.774], "ICOHP_eV": [-2.1, -1.7], "ICOBI": [0.547, 0.442]}}, {"atoms": "8 Mo, bonded to 4 N of the added atoms", "rise_Å": 0.29, "Bader_charge_e": [-0.1, 1.07], "change_of_Löwdin_charge_e": 0.66, "size_of_the_Hirshfeld_moment_μB": [0, 0.29], "back_bonds_an_atom": {"before": 6.0, "kept": 6.0}, "kept_back_bonds": {"to": "Mo", "length_Å": [2.713, 2.889], "ICOHP_eV": [-2.18, -1.16], "ICOBI": [0.605, 0.363]}}], "broken_back_bonds_in_the_cell": 0, "the_cell's_net_and_summed_absolute_moments_μB": {"before": [6.67, 10.8], "after": [8.42, 13.9], "note": "9.2 of that last sum lies on the held atoms at the slab's back, and not in the modified layer."}}, "levels_eV": {"work_function_before_and_after": {"r²SCAN+rVV10": [4.15, 3.66], "RPBE": [3.91, 3.46], "rev-vdW-DF2": [4.36, 4.03]}, "its_change": {"r²SCAN+rVV10": -0.49, "RPBE": -0.44, "rev-vdW-DF2": -0.33}}, "other_structures": {"others_that_r²SCAN+rVV10_relaxed_to_within_0.01_to_0.2_eV_a_cell": 0}, "structure": {"about": "Relaxed in r²SCAN+rVV10, in Cartesian Å, and without its 32 deepest atoms.", "cell": [[8.893, 0.0, 0.0], [0.0, 8.893, 0.0], [0.0, 0.0, 29.0]], "added": ["N 4.49 4.35 11.84", "N 0.04 8.80 11.84", "N 6.58 6.71 11.84", "N 2.13 2.27 11.84", "N 4.49 8.80 11.83", "N 0.04 4.36 11.83", "N 6.58 2.26 11.83", "N 2.13 6.71 11.83"], "others": ["Mo 4.32 6.54 11.59", "Mo 8.76 6.54 11.59", "Mo 8.76 2.09 11.59", "Mo 4.32 2.09 11.59", "Mo 6.82 4.60 11.59", "Mo 2.38 4.60 11.59", "Mo 2.37 0.15 11.59", "Mo 6.82 0.15 11.59", "Mo 4.45 4.44 9.81", "Mo 0.00 8.88 9.81", "Mo 2.22 2.23 9.81", "Mo 6.66 6.67 9.81", "Mo 0.00 4.44 9.81", "Mo 4.45 8.89 9.81", "Mo 6.66 2.23 9.81", "Mo 2.22 6.67 9.81", "Mo 2.22 0.00 8.29", "Mo 6.67 0.00 8.29", "Mo 6.67 4.45 8.29", "Mo 0.00 2.22 8.29", "Mo 2.22 4.45 8.29", "Mo 4.45 2.22 8.29", "Mo 0.00 6.67 8.29", "Mo 4.45 6.67 8.29"]}, "notes_on_the_results": {"doubts": ["It's magnetic in r²SCAN+rVV10 (13.9 μB over all atoms) but hardly or not at all in RPBE, so that may be r²SCAN's known excess of magnetism.", "Of the starting surface: It's magnetic in r²SCAN+rVV10 (10.8 μB over all atoms) but hardly or not at all in RPBE, so that may be r²SCAN's known excess of magnetism."]}, "run_times": ["r²SCAN+rVV10 relaxation of the starting surface in our DFT code, with other functionals' single points (56 atoms): 2,791 s on 32 vCPUs (AMD EPYC).", "r²SCAN+rVV10 relaxations of a gas in our DFT code, with other functionals' single points, 5 runs (1 to 4 atoms): 29 to 924 s each on 8 vCPUs (AMD EPYC, Intel Xeon).", "r²SCAN+rVV10 relaxations with the treatment undone, in our DFT code (56 atoms): 3,124 s on 32 vCPUs (AMD EPYC 9755).", "r²SCAN+rVV10 relaxations of the surfaces that products leave behind, in our DFT code, with other functionals' single points, 2 runs (55 to 63 atoms): 1,841 to 3,666 s each on 32 vCPUs (AMD EPYC, Intel Xeon).", "basin hopping on the learned potentials PET-MAD-XS and PET-MAD-S (1.6), 2 runs (64 atoms): 778 to 1,376 s each on 16 vCPUs (AMD EPYC).", "r²SCAN+rVV10 relaxations of a coverage's candidates in our DFT code, with other functionals' single points (64 atoms): 4,215 s on 32 vCPUs (AMD EPYC)."]}